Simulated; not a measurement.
{"formula": "C9H7N3", "space_group": "P-1", "property": "Bader charges", "method": {"name": "r²SCAN+rVV10, with Bader's analysis of the density", "program": "our DFT code", "known_error": "In our tests on over 100 crystals, our DFT code's and VASP's mean charges of an element differed by 0.01 e in the median, and by about 0.3 e at most, in perchlorates, where our DFT code's match a calculation with all the electrons."}, "notes": ["Sites are numbered by element in the order of the structure's list, and are given only where an element's atoms differ by 0.05 e or more.", "A Bader charge is not an oxidation state: in a salt it's usually smaller, and in an alloy it also counts how the atoms share the space.", "Our own script averages the atoms' charges, and gives any maximum of the density on a bond between two like atoms of a non-metal or metalloid to those atoms.", "The remaining notes are on the crystal's structure and ground state.", "In a crystal of molecules, the gap in r²SCAN+rVV10 was typically 35 to 45% narrower than by G₀W₀ in our tests."], "values": {"mean_charges_e": {"C": 0.36, "H": 0.1, "N": -1.3}, "charges_of_unlike_sites_e": {"C1": 0.45, "C2": 0.38, "C3": 0.23, "C4": 0.02, "C5": -0.01, "C6": -0.04, "C7": 0.94, "C8": 0.93, "C9": 0.33, "H1": 0.14, "H2": 0.06, "H3": 0.11, "H4": 0.09, "H5": 0.14, "H6": 0.08, "H7": 0.07}, "mean_basin_volumes_Å3": {"C": 10.3, "H": 6.0, "N": 18.1}}, "structure": {"cell": {"a": 3.785, "b": 8.644, "c": 12.013, "alpha": 98.89, "beta": 90.57, "gamma": 98.13}, "sites": [["C", "2i", 0.0432, 0.3651, 0.145], ["C", "2i", 0.034, 0.1499, 0.227], ["C", "2i", 0.0311, 0.9056, 0.3145], ["C", "2i", 0.1232, 0.0654, 0.3106], ["C", "2i", 0.1488, 0.761, 0.9281], ["C", "2i", 0.1559, 0.895, 0.8775], ["C", "2i", 0.1585, 0.8392, 0.4047], ["C", "2i", 0.1834, 0.2017, 0.7679], ["C", "2i", 0.346, 0.4101, 0.3337], ["H", "2i", 0.1111, 0.4881, 0.1362], ["H", "2i", 0.1784, 0.4184, 0.4072], ["H", "2i", 0.267, 0.7517, 1.0085], ["H", "2i", 0.2772, 0.0136, 0.9115], ["H", "2i", 0.288, 0.1312, 0.3816], ["H", "2i", 0.4261, 0.5273, 0.3123], ["H", "2i", 0.419, 0.6404, 0.6455], ["N", "2i", 0.1509, 0.3121, 0.2372], ["N", "2i", 0.265, 0.7821, 0.4771], ["N", "2i", 0.3634, 0.2918, 0.8339]], "relaxed_in": "r²SCAN+rVV10", "starting_structure": "a measured one from the Crystallography Open Database"}, "ground_state": {"method": "r²SCAN+rVV10", "program": "our DFT code", "energy_above_hull_meV_per_atom": 297, "magnetic_order": "none"}, "notes_on_the_results": {"notes": ["The remaining notes are on the crystal's structure and ground state.", "Its volume ends 5% smaller than in the measured structure from which it began. The calculation leaves out thermal and zero-point expansion."]}, "run_times": {"this_property": ["Our DFT code, r²SCAN+rVV10 single point with Bader charges (38 atoms, 120 k-points): 23 s on 16 vCPUs (AMD EPYC)."]}}